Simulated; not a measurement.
{"formula": "C8H3BrS3", "space_group": "P2_1/c", "property": "effective masses", "method": {"name": "r²SCAN+rVV10 without spin–orbit coupling or phonons, as the bare bands' conductivity masses, averaged over each edge's carriers at 300 K", "program": "The DFT code and BoltzTraP2 26.3.1"}, "notes": ["A carrier's mass is the harmonic mean over directions.", "The distance to the next band is the least at one k-point, among the states within 0.1 eV of the edge.", "Values are capped at 50 mₑ. A heavier mass is only rough, and the interpolation's noise can make it far too light.", "Coordinates of k are in the reciprocal axes of the conventional cell.", "The remaining notes are on the crystal's structure and ground state.", "In a crystal of molecules, the gap in r²SCAN+rVV10 was typically 35 to 45% narrower than by G₀W₀ in our tests."], "caution": "Some of these results are doubtful; see the notes after them.", "structure": {"cell": {"a": 15.653, "b": 3.887, "c": 15.744, "beta": 116.57}, "sites": [["C", "4e", 0.0667, 0.1501, 0.3829], ["C", "4e", 0.1256, 0.205, 0.9685], ["C", "4e", 0.2181, 0.1119, 0.9777], ["C", "4e", 0.2282, 0.194, 0.8979], ["C", "4e", 0.2282, 0.5435, 0.6251], ["C", "4e", 0.2757, 0.5379, 0.5689], ["C", "4e", 0.3679, 0.6839, 0.618], ["C", "4e", 0.39, 0.7133, 0.2082], ["H", "4e", -0.0051, 0.0532, 0.3572], ["H", "4e", 0.2891, 0.158, 0.8841], ["H", "4e", 0.4544, 0.5937, 0.26], ["S", "4e", 0.1118, 0.1124, 0.0708], ["S", "4e", 0.1257, 0.1262, 0.3138], ["S", "4e", 0.2964, 0.7112, 0.7355], ["Br", "4e", 0.4506, 0.7421, 0.5613]], "relaxed_in": "r²SCAN+rVV10", "starting_structure": "a measured one from the Crystallography Open Database"}, "values": {"electron_mass_mₑ": 3.4, "electron_masses_by_direction_mₑ": {"at 10° from a": 1.9, "at 10° from the normal to the ab plane": 5.5, "along b": 5.9}, "electron_density_of_states_mass_mₑ": 5.2, "effective_density_of_conduction_states_at_300_K_per_cm3": 3e+20, "conduction_bottom_at": "near k = (0.18, 0, −0.52)", "distance_to_the_next_conduction_band_eV": 0.0, "hole_mass_mₑ": 6.4, "hole_masses_by_direction_mₑ": {"along b": 3.7, "along c": 5.2, "normal to the bc plane": "over 50"}, "hole_density_of_states_mass_mₑ": 6.8, "effective_density_of_valence_states_at_300_K_per_cm3": 4.4e+20, "valence_top_at": "zone-boundary point k = (0.5, 0, 0)", "distance_to_the_next_valence_band_eV": 0.0}, "ground_state": {"method": "r²SCAN+rVV10", "program": "dft", "energy_above_hull_meV_per_atom": 263, "magnetic_order": "none"}, "notes_on_the_results": {"notes": ["Holes, whose edge lies at the zone-boundary point k = (0.5, 0, 0): 3.71 mₑ along b, 5.23 along c and 100 normal to the bc plane, with a harmonic mean of 6.37. Their density-of-states mass, with all bands and valleys, is 6.76 mₑ. At the edge's own wavevector, the next band lies 0.01 eV lower. Among the states within 0.1 eV of the edge, that vertical distance falls to zero.", "HSE06 puts the conduction bottom at Γ, so the electrons' masses may differ from these.", "HSE06 puts the valence top at Γ, so the holes' masses may differ from these.", "The remaining notes are on the crystal's structure and ground state.", "Its volume ends 5% smaller than in the measured structure from which it began. The calculation leaves out thermal and zero-point expansion."], "on_the_method": {"known_error": "We have no test on crystals of molecules or on bands as narrow as its electrons' and holes', whose masses depend strongly on the functional, and whose real carriers often hop as small polarons."}}, "run_times": {"this_property": ["r²SCAN+rVV10 single point with band energies, 7 runs (60 atoms, 18 k-points): from 12 s (bands at 2 k-points) to 2.5 min (bands at 320 k-points) on 16 vCPUs, summing to 7.5 min.", "BoltzTraP2, band interpolation and Boltzmann transport (60 atoms, 12 bands, 493 irreducible k-points): 9 s on 4 vCPUs (Intel Xeon).", "Together these used 2.0 vCPU-hours."]}}